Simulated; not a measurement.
{"formula": "CaNbSi2O7", "space_group": "C2", "property": "magnetic ordering temperature, exchange couplings and magnons", "method": {"name": "r²SCAN fit to collinear orders' energies, with a classical Monte Carlo", "program": "The DFT code and UppASD 6.0.2", "known_error": "On insulators in our tests, it came within a quarter of the measured ordering temperature for 8 of 17, and was mostly too high."}, "notes": ["These values belong to the calculated collinear order, which may well not be the real one, and another order would have others.", "The couplings are from the energies of collinear orders, with the relaxed crystal held. 10 runs were made, in cells of up to 22 atoms. The k-meshes have 75 to 96 points.", "They are fitted to E = −Σ J e·e over pairs of unit vectors, so a positive J favours parallel spins. There are 5 couplings, out to 7.5 Å, which take in those of longer bonds. They have as many terms as there are energies, so nothing tests the fit.", "The Curie–Weiss temperature is much rougher than an ordering temperature, and can have the wrong sign where couplings compete.", "A coupling's neighbours are the number of such pairs that an atom of its first site has, on average.", "With the same couplings, quantum spins S would have mean-field and Curie–Weiss temperatures (S + 1)/S times as large as these classical ones.", "The remaining notes are on the crystal's structure and ground state.", "r²SCAN can choose the wrong magnetic order, or give one to a crystal that really has none."], "caution": "The crystal's structure or ground state is in some doubt; see the notes after the results.", "structure": {"cell": {"a": 6.786, "b": 8.62, "c": 4.635, "beta": 100.37}, "sites": [["Ca", "2a", 0, 0, 0], ["Nb", "2a", 0, 0.6116, 0], ["Si", "4c", 0.2139, 0.2865, 0.4191], ["O", "2b", 0, 0.2257, 0.5], ["O", "4c", 0.126, 0.7954, 0.2796], ["O", "4c", 0.189, 0.4469, 0.2357], ["O", "4c", 0.2271, 0.6457, 0.7896]], "relaxed_in": "r²SCAN", "starting_structure": "a calculated one from the Open Quantum Materials Database"}, "values": {"curie_temperature_K": 9.0, "mean_field_temperature_K": 12, "curie_weiss_temperature_K": 12, "model_keeps_the_order": true, "magnon_bandwidth_meV": 11, "spin_wave_stiffness_meV_Å2": 29, "exchange_stiffness_pJ_per_m": 0.09, "mean_spins_with_what_they_induce_μB": {"Nb": 1.0}, "chief_couplings": [{"pair": "Nb–Nb", "distance_Å": 4.64, "neighbours": 2, "J_meV": 0.28}, {"pair": "Nb–Nb", "distance_Å": 5.49, "neighbours": 4, "J_meV": 0.56}, {"pair": "Nb–Nb", "distance_Å": 6.78, "neighbours": 4, "J_meV": 0.09}, {"pair": "Nb–Nb", "distance_Å": 6.78, "neighbours": 2, "J_meV": 0.01}, {"pair": "Nb–Nb", "distance_Å": 7.5, "neighbours": 2, "J_meV": -0.02}]}, "ground_state": {"method": "r²SCAN", "program": "dft", "energy_above_hull_meV_per_atom": 44, "magnetic_order": "ferromagnetic", "kind_of_order_is_decided_in_this_method": false}, "notes_on_the_results": {"notes": ["All of one atom's couplings add up to: Nb +3.15 meV.", "In the model this order is stable against every small turn, so no spiral, canting or other order lies lower.", "The magnons are from linear spin-wave theory without anisotropy. Their stiffness is the geometric mean of three principal values that run from 18 to 48 meV Å².", "The remaining notes are on the crystal's structure and ground state.", "The magnetic order is undecided, since the lowest states are too close to rank with confidence.", "The gap depends on the order: in r²SCAN and on the same k-points, another state, with opposed spins and no net moment, has a gap that is 0.15 eV wider.", "Without a U, the gap in r²SCAN of a compound with moments on an open d shell can be several times too narrow."]}, "run_times": {"this_property": ["r²SCAN single point, 10 runs (22 atoms, spin-polarised): from 12 s (75 k-points) to 24 s (96 k-points) on 16 vCPUs (AMD EPYC), summing to 2.9 min.", "UppASD, classical Heisenberg Monte Carlo temperature scan with the model's ground state and spin waves (1 spin and 7 couplings per cell, supercells of some thousands of spins): 19 s on 16 vCPUs (AMD EPYC).", "Together these used 51 vCPU-minutes."]}}